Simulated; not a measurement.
{"formula": "La4Ge2N", "space_group": "Cmce", "property": "relaxed structure and formation energy", "method": {"name": "r²SCAN", "program": "dft", "known_error": "On alloys and other crystals with few anions or none in our tests, it missed measured formation enthalpies by 0.05 eV per atom and volumes by 1.5% on average. Its competing phases and elements may have used any of our builds. Put on one zero, their energies agreed within 0.13 meV per atom in nine of ten, but about one magnetic run in fifty ended in another state."}, "notes": ["A learned potential took the relaxation's first steps, and DFT finished it. No distortion of lower symmetry was looked for, except any that an order of spins or orbitals brings, so the crystal may be unstable against one.", "The hull is built from a list of measured and predicted phases of these elements, in the same method. Most of those were relaxed by a learned potential and then loosely by DFT, which in a few left the potential's cell as it was.", "The states at the Fermi level are averaged over about 0.1 eV.", "A label such as La1 counts that element's sites, in the structure's order.", "The formation energy is relative to double hcp La, diamond Ge and N₂ molecules.", "Our list of phases has no other structure of this formula, so none was compared."], "structure": {"cell": {"a": 6.852, "b": 15.816, "c": 7.161}, "sites": [["La", "8e", 0.25, 0.0181, 0.25], ["La", "8f", 0, 0.1748, 0.9451], ["Ge", "8f", 0, 0.1352, 0.5261], ["N", "4a", 0, 0, 0]], "relaxed_in": "r²SCAN", "before_relaxation": {"source": "a calculated one from the Alexandria database", "space_group": "Cmce", "cell": {"a": 6.867, "b": 15.805, "c": 7.16}, "sites": [["La", "8e", 0.25, 0.0174, 0.25], ["La", "8f", 0, 0.1739, 0.9487], ["Ge", "8f", 0, 0.135, 0.5266], ["N", "4a", 0, 0, 0]]}}, "values": {"formation_energy_eV_per_atom": -1.044, "energy_above_hull_meV_per_atom": 50, "cohesive_energy_eV_per_atom": 5.08, "band_gap_eV": 0.0, "states_at_fermi_level_per_eV_per_atom": 0.58, "unenhanced_sommerfeld_coefficient_mJ_per_K2_per_mol_of_atoms": 1.38, "density_g_per_cm3": 6.12, "volume_Å3_per_atom": 27.72, "magnetic_order": "none", "dimensions_of_bonding": 3, "is_polar": false, "nearest_neighbours_Å": {"La–N": 2.49, "La–Ge": 3.06}, "neighbours": {"La1": "2 N at 2.49 Å (167° apart), 4 Ge (2 at 3.21 and 2 at 3.38 Å) and 8 La at 3.43 to 3.77 Å", "La2": "1 N at 2.79 Å, 4 Ge (1 at 3.06, 1 at 3.07 and 2 at 3.49 Å) and 4 La (2 at 3.72 and 2 at 3.77 Å)", "Ge": "8 La at 3.06 to 3.49 Å", "N": "6 La (4 at 2.49 and 2 at 2.79 Å) [NLa₆ octahedron, uneven bonds, angles 87 to 93°]"}, "lowest_mixture_of_other_formulas": [{"formula": "La4Ge3", "space_group": "I-43d", "share_of_atoms": 0.667, "formation_energy_eV_per_atom": -0.974, "structure_is_by_analogy": true}, {"formula": "La4N3", "space_group": "R-3m", "share_of_atoms": 0.333, "formation_energy_eV_per_atom": -1.336, "structure_is_from": "OQMD"}], "energy_above_that_mixture_meV_per_atom": 50}, "notes_on_the_results": {"notes": ["No lower state came from starting with parallel or opposed spins. The first, coarse run had moments, which died in the relaxation."]}, "run_times": {"relaxation_and_ground_state": ["The learned potential PET-MAD, first guess at the structure, which DFT may not use (14 atoms): 17 s on 4 vCPUs (Intel Xeon).", "r²SCAN single point, 2 runs (14 atoms): 20 s (90 k-points, light settings) and 31 s (36 k-points, spin-polarised) on 4 vCPUs (AMD EPYC).", "r²SCAN single point, 9 runs (14 atoms): from 12 s to 25 s (both of those: 90 k-points, spin-polarised, light settings) on 16 vCPUs (AMD EPYC), summing to 2.8 min.", "r²SCAN relaxation (14 atoms, 120 k-points, spin-polarised, 6 steps): 32 s on 16 vCPUs (AMD EPYC).", "r²SCAN single point with band energies (14 atoms, 120 k-points, bands at 127 k-points): 25 s on 16 vCPUs (Intel Xeon).", "Together these used 64 vCPU-minutes."]}}